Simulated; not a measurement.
{"formula": "C14H16MgN2O12", "space_group": "P-1", "property": "band gap", "method": {"name": "HSE06, without phonons or spin–orbit coupling, but for the values that name the coupling", "program": "dft", "known_error": ""}, "notes": ["Coordinates of k are in the reciprocal axes of the conventional cell."], "structure": {"cell": {"a": 5.193, "b": 7.516, "c": 11.33, "alpha": 82.26, "beta": 80.34, "gamma": 73.37}, "sites": [["N", "2i", 0.0543, 0.9678, 0.6422], ["H", "2i", 0.2187, 0.6212, 0.0684], ["H", "2i", 0.1871, 0.512, 0.4364], ["H", "2i", 0.2236, 0.3935, 0.8602], ["H", "2i", 0.284, 0.0763, 0.7853], ["H", "2i", 0.346, 0.7213, 0.271], ["H", "2i", 0.4362, 0.7052, 0.9862], ["H", "2i", 0.4946, 0.0092, 0.8772], ["H", "2i", 0.4687, 0.185, 0.4733], ["Mg", "1a", 0, 0, 0], ["C", "2i", 0.1195, 0.2633, 0.1457], ["C", "2i", 0.1271, 0.6654, 0.7666], ["C", "2i", 0.2231, 0.7802, 0.6725], ["C", "2i", 0.2871, 0.4839, 0.7852], ["C", "2i", 0.3776, 0.4613, 0.3797], ["C", "2i", 0.4681, 0.7217, 0.5998], ["C", "2i", 0.4682, 0.5797, 0.2876], ["O", "2i", 0.1555, 0.0993, 0.6359], ["O", "2i", 0.1744, 0.0925, 0.1256], ["O", "2i", 0.1744, 0.0154, 0.3789], ["O", "2i", 0.2533, 0.3732, 0.0961], ["O", "2i", 0.2523, 0.7391, 0.0319], ["O", "2i", 0.2991, 0.061, 0.8704]], "relaxed_in": "r²SCAN+rVV10", "starting_structure": "a measured one from the Crystallography Open Database"}, "values": {"band_gap_eV": 3.77, "gap_type": "indirect", "valence_top_at": "zone-boundary point k = (0.5, 0, 0)", "conduction_bottom_at": "Γ", "least_direct_gap_eV": 3.81, "least_direct_gap_at": "zone-boundary point k = (0.5, 0, 0)", "band_gap_with_spin_orbit_eV": 3.77}, "ground_state": {"method": "r²SCAN+rVV10", "program": "dft", "energy_above_hull_meV_per_atom": 304, "band_gap_eV": 2.81, "magnetic_order": "none"}, "notes_on_the_results": {"notes": ["Spin–orbit coupling doesn't change the gap in r²SCAN on this structure, and so is taken not to change HSE06's.", "The remaining notes are on the crystal's structure and ground state.", "Its volume ends 5% smaller than in the measured structure from which it began. The calculation leaves out thermal and zero-point expansion."]}, "run_times": {"this_property": ["HSE06 single point with band energies (45 atoms, 30 k-points, bands at 7 k-points): 24 s on 32 vCPUs (AMD EPYC).", "r²SCAN single point, 2 runs (45 atoms): 5 s (24 k-points) and 17 s (105 k-points) on 16 vCPUs (AMD EPYC).", "r²SCAN single point with band energies, 2 runs (45 atoms, 24 k-points): 8 s (bands at 30 k-points) and 15 s (bands at 107 k-points) on 16 vCPUs (AMD EPYC).", "r²SCAN+SOC single point with band energies (45 atoms, 24 k-points, with a search for the band edges over many further k-points): 20 s on 16 vCPUs (Intel Xeon).", "Together these used 30 vCPU-minutes.", "Of these, the runs added for a study of the band edges with spin–orbit coupling (methods run: r²SCAN, r²SCAN+SOC) used 17 vCPU-minutes.", "A calculation may also rest on runs that weren't added for it."]}}